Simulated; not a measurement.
{"formula": "Sc3Co8Ga", "space_group": "R3m", "property": "plasma frequency and Fermi velocity", "method": {"name": "r²SCAN", "program": "The DFT code and BoltzTraP2 26.3.1", "known_error": "In our tests on 28 metals, its plasma frequencies missed the measured ones by 13% in the median and were mostly too high, most of all in the magnets Fe and FeSn, at 1.7 and 2.6 times the measured."}, "notes": ["BoltzTraP2 interpolated the bands from 396 irreducible k-points. The sums over the Fermi surface are at 300 K, without spin–orbit coupling. The plasma frequency is Drude's, unscreened. All electrons are taken to have one mean free path λ, which isn't calculated. Correlations that make electrons heavier are left out.", "These are the figures of the magnetic order that is given, and can change much with that order.", "The remaining notes are on the crystal's structure and ground state.", "r²SCAN puts the magnetic metals Cr, Fe and Co too low in energy beside many of their compounds, so one that has been made can seem unstable, most of all where that element is among its competing phases.", "r²SCAN can give a metal moments that are too large, or that the real one lacks, and can choose the wrong order."], "values": {"plasma_frequency_eV": 2.81, "rms_fermi_velocity_1e5_m_per_s": 2.02, "resistivity_times_mean_free_path_1e-16_ohm_m2": 15.5, "lowest_plasma_frequency_eV": 2.62, "highest_plasma_frequency_eV": 3.15, "resistivity_times_mean_free_path_along_best_axis_1e-16_ohm_m2": 14.6, "resistivity_times_mean_free_path_along_worst_axis_1e-16_ohm_m2": 16.0, "spin_polarisation_of_current_percent": 39}, "structure": {"cell": {"a": 4.853, "c": 23.635}, "sites": [["Sc", "3a", 0, 0, 0], ["Sc", "3a", 0, 0, 0.1281], ["Sc", "3a", 0, 0, 0.5081], ["Co", "3a", 0, 0, 0.3145], ["Co", "3a", 0, 0, 0.8155], ["Co", "9b", 0.1642, 0.8358, 0.8998], ["Co", "9b", 0.1671, 0.8329, 0.3976], ["Ga", "3a", 0, 0, 0.6307]], "relaxed_in": "r²SCAN", "starting_structure": "a calculated one from the Alexandria database"}, "ground_state": {"method": "r²SCAN", "program": "dft", "energy_above_hull_meV_per_atom": 29, "magnetic_order": "ferromagnetic"}, "notes_on_the_results": {"notes": ["The plasma frequency is 2.62 eV in the ab plane and 3.15 along c, with a root mean square of 2.81.", "The resistivity times λ is 16.0 × 10⁻¹⁶ Ω m² in the ab plane and 14.6 along c, with a harmonic mean of 15.5.", "The mean plasma frequency is 2.34 eV for the majority spin and 1.55 eV for the minority spin, which add in squares. In these sums the two spins have 0.23 and 0.76 states per eV and atom, with root-mean-square velocities of 3.48 and 1.27 × 10⁵ m/s. With one relaxation time, the current's spin polarisation is 39%, in favour of the majority spin."]}, "run_times": {"this_property": ["r²SCAN single point with band energies, 5 runs (12 atoms, 784 k-points, spin-polarised): from 37 s (bands at 58 k-points) to 71 s (bands at 320 k-points) on 16 vCPUs (AMD EPYC), summing to 4.8 min.", "BoltzTraP2, band interpolation and Boltzmann transport, 3 runs (12 atoms, 18 bands): from 9 s (58 irreducible k-points) to 10 s (396 irreducible k-points) on 4 vCPUs (AMD EPYC), summing to 29 s.", "Together these used 78 vCPU-minutes."]}}